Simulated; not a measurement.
{"formula": "Mn2V3W(PO4)6", "space_group": "P1", "property": "magnetic ground state among collinear orders", "method": {"name": "r²SCAN+U (U = 1.7 eV on Mn, 1 eV on V and 3 eV on W)", "program": "dft", "known_error": "On oxides and halides with a U in our tests, it told rightly whether a magnet has a net moment or is an antiferromagnet in 158 of 184, missed measured ordered moments by 0.3 μB on average, and gave an order to 10 of 11 that really have none. Its competing phases and elements may have used any of our builds. Put on one zero, their energies agreed within 0.13 meV per atom in nine of ten, but about one magnetic run in fifty ended in another state."}, "notes": ["The moments are spins alone, and a site's is that within a sphere whose radius is about 0.4 of its atom's shortest bond. That holds only a third to three quarters of a 4d or 5d ion's spin.", "A label such as Mn1 counts that element's sites, in the structure's order.", "The values with spin–orbit coupling rest on a further run, with no atom moved and the spins started along c. All the others leave it out.", "The gap in r²SCAN+U may be too narrow, but a U on Mo or W can also open a gap in a crystal that is really a metal.", "The magnetic orders were compared without spin–orbit coupling, which is strong on W, and can change which is lowest.", "With a U, an order of the d orbitals can distort a crystal far more than it really does."], "caution": "Some of these results are doubtful; see the notes after them.", "structure": {"cell": {"a": 8.551, "b": 8.565, "c": 8.614, "alpha": 119.69, "beta": 90.29, "gamma": 119.63}, "sites": [["Mn", "1a", 0, 0, 0], ["Mn", "1a", 0.4986, 0.0046, 0.503], ["V", "1a", 0.1396, 0.7211, 0.8629], ["V", "1a", 0.3545, 0.2896, 0.6451], ["V", "1a", 0.642, 0.7252, 0.3624], ["W", "1a", 0.8543, 0.2948, 0.1479], ["P", "1a", 0.0418, 0.806, 0.2577], ["P", "1a", 0.2522, 0.5112, 0.4676], ["P", "1a", 0.4516, 0.2164, 0.9606], ["P", "1a", 0.5348, 0.7952, 0.0448], ["P", "1a", 0.7451, 0.5087, 0.549], ["P", "1a", 0.9567, 0.2187, 0.7524], ["O", "1a", 0.0528, 0.8333, 0.0945], ["O", "1a", 0.0846, 0.3377, 0.2691], ["O", "1a", 0.1154, 0.1946, 0.6999], ["O", "1a", 0.1874, 0.6243, 0.62], ["O", "1a", 0.2351, 0.9691, 0.415], ["O", "1a", 0.2605, 0.0358, 0.944], ["O", "1a", 0.3018, 0.3752, 0.4906], ["O", "1a", 0.3822, 0.8273, 0.0127], ["O", "1a", 0.411, 0.6831, 0.4443], ["O", "1a", 0.4436, 0.1837, 0.7678], ["O", "1a", 0.499, 0.4342, 0.1182], ["O", "1a", 0.5077, 0.5888, 0.8853], ["O", "1a", 0.5588, 0.831, 0.2398], ["O", "1a", 0.5855, 0.3236, 0.5568], ["O", "1a", 0.6128, 0.1884, 0.0009], ["O", "1a", 0.6847, 0.6244, 0.5064], ["O", "1a", 0.7348, 0.9875, 0.0703], ["O", "1a", 0.762, 0.0413, 0.5952], ["O", "1a", 0.8129, 0.3915, 0.3885], ["O", "1a", 0.8858, 0.8247, 0.324], ["O", "1a", 0.9096, 0.6823, 0.739], ["O", "1a", 0.9352, 0.1859, 0.9193], ["O", "1a", 0.9955, 0.4387, 0.8221], ["O", "1a", 0.9976, 0.5761, 0.1882]], "relaxed_in": "r²SCAN+U (U = 1.7 eV on Mn, 1 eV on V and 3 eV on W)", "starting_structure": "a calculated one from the Materials Project"}, "values": {"magnetic_order": "antiferromagnetic", "kind_of_order_is_decided_in_this_method": true, "net_moment_μB_per_formula_unit": 0.0, "site_moments_μB": {"Mn1": [4.29, -4.29], "Mn2": [4.32, -4.32], "V1": [1.5, -1.5], "V2": [1.53, -1.53], "V3": [1.5, -1.5], "W": [0.44, -0.44]}, "with_spin_orbit": {"sizes_of_spin_moments_μB": {"Mn": 4.31, "V": 1.51, "W": 0.43}}, "without_it_on_the_same_k_points": {"sizes_of_spin_moments_μB": {"Mn": 4.31, "V": 1.51, "W": 0.44}}, "list_of_orders": [{"order": "the ground state's order (spins opposed in all of the Mn1–V1 pairs at 2.95 Å, all of the V1–V2 pairs at 4.51 Å, none of the Mn2–V1 pairs at 4.98 Å, half of the Mn1–V3 pairs at 4.98 Å and all of the Mn2–V1 pairs at 5.00 Å)", "energy_meV_per_magnetic_atom": -13.4}, {"order": "spins opposed in all of the Mn1–V1 pairs at 2.95 Å, all of the V1–V2 pairs at 4.51 Å, all of the Mn2–V1 pairs at 4.98 Å, half of the Mn1–V3 pairs at 4.98 Å and half of the Mn2–V1 pairs at 5.00 Å", "energy_meV_per_magnetic_atom": -13.0}, {"order": "spins opposed in all of the Mn1–V1 pairs at 2.95 Å, all of the V1–V2 pairs at 4.51 Å, all of the Mn2–V1 pairs at 4.98 Å, all of the Mn1–V3 pairs at 4.98 Å and half of the Mn2–V1 pairs at 5.00 Å", "energy_meV_per_magnetic_atom": -12.9}, {"order": "Mn opposed to V and W (spins opposed in all of the Mn1–V1 pairs at 2.95 Å, none of the V1–V2 pairs at 4.51 Å, all of the Mn2–V1 pairs at 4.98 Å, all of the Mn1–V3 pairs at 4.98 Å and all of the Mn2–V1 pairs at 5.00 Å)", "energy_meV_per_magnetic_atom": -9.9}, {"order": "parallel spins", "energy_meV_per_magnetic_atom": 0}]}, "ground_state": {"method": "r²SCAN+U", "program": "dft", "energy_above_hull_meV_per_atom": 18}, "notes_on_the_results": {"notes": ["By their coarse meshes of k-points, the list's energies can be several meV off.", "The crystal's relaxation began in space group R3 with 36 atoms in the primitive cell, and didn't keep that symmetry.", "Spins are opposed in all of the Mn1–V1 pairs at 2.93 Å and in all of the Mn2–V3 pairs at 2.96 Å. The spins form alternating (1 −1 1) layers, 1.7 to 2.6 Å apart.", "This is the lowest state found from 65 collinear starts. The list's distances and energies, per Mn or V or W atom, are from rougher runs with fewer k-points, on the structure relaxed from parallel spins. With the two compared states relaxed and with the full k-points, this state lies 15.2 meV per Mn or V or W atom below parallel spins. The list leaves out further states, from −12.8 up.", "The electrons with a U may settle in several states, and this is the lowest that a search found in this cell. The orbitals with a U have less symmetry than the starting structure, and the atoms were free to follow. A run that starts from free atoms' orbitals, with high parallel spins, ends instead in a metal. That lies 27 meV per atom above the lowest state that a search of the orbitals finds, with both on a starting guess that a learned potential had relaxed and DFT hadn't."]}}